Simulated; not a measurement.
{"formula": "Ba3Mg4Au4", "space_group": "I-43m", "property": "Mössbauer parameters", "of": {"nucleus": "197Au"}, "method": {"name": "r²SCAN", "program": "dft", "known_error": "Those of linear gold(I) were 11 to 38% too small, and those of square-planar gold(III) up to 1.9 mm/s off, most of all where the measured one is near zero."}, "notes": ["Spin–orbit coupling is left out, which can move the gradients at and beside Au. In our tests it moved some heavy elements' by next to nothing, and Bi's in Bi₂Se₃ by over half.", "The line was fitted to shifts from −1.47 to +2.45 mm/s, so one outside that range may be further off."], "values": {"sites": {"Au": {"isomer_shift_mm_per_s": null, "quadrupole_splitting_mm_per_s": -1.94, "Vzz_1e21_V_per_m2": -18.3, "asymmetry": 0, "Vzz_axis": "along ⟨111⟩ (towards a neighbouring Mg)"}}}, "structure": {"cell": {"a": 8.535}, "sites": [["Ba", "6b", 0, 0.5, 0.5], ["Mg", "8c", 0.1309, 0.1309, 0.1309], ["Au", "8c", 0.3134, 0.3134, 0.3134]], "relaxed_in": "r²SCAN", "starting_structure": "a calculated one from the Alexandria database"}, "ground_state": {"method": "r²SCAN", "program": "dft", "energy_above_hull_meV_per_atom": 47, "magnetic_order": "none"}, "notes_on_the_results": {"notes": ["The parameters are for atoms at rest. Velocities are for the γ ray of 77.3 keV. The splitting has the sign of eQVzz, for the ground level's tabulated quadrupole moment Q of +547 mb (Stone, IAEA, INDC(NDS)-0833, 2021).", "At Au the isomer shift comes out as +6.13 mm/s.", "By Löwdin's projections in the DFT code, Au's d orbitals hold 9.79 electrons, and dxy + dx²−y² − (dxz + dyz)/2 − dz² is 0.00, with z along the axis of Vzz. These counts move charge from anions to cations, so they compare only between sites with like neighbours, and to about 0.03 electron. A positive imbalance makes Vzz more positive, but uneven p orbitals, which aren't counted, often outweigh it.", "The isomer shift is against a source in Pt, from the density at the nucleus by a straight line that is fitted to the measured shifts of 12 sites. It misses those by nearly a fifth of their range, so the shift isn't given as a value.", "The remaining notes are on the crystal's structure and ground state.", "Another structure of this formula, one from Alexandria in space group Immm, lies 43 meV per atom below the crystal."]}, "run_times": {"this_property": ["r²SCAN single point with electric field gradients (11 atoms, 9×9×9 k-mesh): 53 s on 4 vCPUs (Intel Xeon).", "r²SCAN single point with electric field gradients on a coarser k-mesh as a check (11 atoms, 7×7×7 k-mesh): 40 s on 4 vCPUs (Intel Xeon).", "r²SCAN single point (11 atoms, 7×7×7 k-mesh): 16 s on 4 vCPUs (AMD EPYC).", "Together these used 7.3 vCPU-minutes."]}}